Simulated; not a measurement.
{"material": "amorphous SiO₂/largely crystalline HfO₂ with an oxide layer of 75% Y and 25% La", "family": "dipole layers between amorphous silica and largely crystalline hafnia", "design": {"dopant": "Y", "codopant": "La", "share": 25}, "added_cations_1e14_per_cm2": {"La": 1.81, "Y": 5.44}, "method": "Learned potentials made this structure. NEP89 quenched the two films, and PET-MAD relaxed them, and then, with every mass set to 25 u, melted the middle of the stack at 5000 K, held it at 3200 K for 4.5 ps, cooled it to 1400 K in 9 ps and then to 100 K, and relaxed it. r²SCAN at 500 eV (PAW, Γ point, dipole correction) then relaxed it for up to 12 steps, towards 0.12 eV/Å. Atoms tagged 0 stayed where the potentials put them, and those tagged 2 moved as one body. The undoped stacks' and crystalline oxides' values were calculated beforehand in the DFT code, with the same PAW files. A threshold shift is the vacuum step of a blank, which is the same stack with a layer of HfO₂, less this stack's.", "check_against_measurements": "This method missed its check: for six elements, differences between mean shifts were 0.32 V off, where 0.25 was allowed and predicting no change gives 0.44. That supports a large change's direction, and not its size. The other quantities are unchecked. Measured with Y alone, in other stacks: −0.14 V for 0.1 nm of its oxide, and −0.22 V for 0.7 nm (Zheng et al., IEEE Transactions on Electron Devices, 2022).", "limits": "There is no silicon channel, gate metal or fixed charge, and the layer was put at the interface by hand. The potentials have no explicit long-range electrostatics. PET-MAD's energies favour large dipoles more than r²SCAN's do, so it probably exaggerates differences between layers. The slab's free faces can set its gap. The melt's height is fixed by an assumed volume for each oxide, which the added thickness mostly repeats.", "note": "This is one small glass. Its step scatters from glass to glass by 0.6 to 1.2 V, depending on the layer, so only the mean of many is a prediction. A state's shares are as the DFT code divides it among the atoms, and another division would give other shares.", "zero_of_the_shifts": "The blank only adds HfO₂ to HfO₂, which should shift nothing, yet its vacuum step lies 0.26 ± 0.05 V from that of the stack with no layer, for an unknown cause. So the zero of these shifts is unsure by about that much, and those from the blank were mostly more negative than the measured ones.", "threshold_shift_of_all_cells_V": {"mean": -0.357, "standard_error": 0.072, "cells": 128, "mean_from_the_stack_with_no_layer": -0.092}, "r2SCAN": {"vacuum_step_hafnia_less_silica_eV": -0.902, "slab_gap_eV": 3.715, "highest_filled_state_shares": {"O": 0.96, "Si": 0.02, "Hf": 0.01, "Y": 0.02, "La": 0.0}, "lowest_empty_state_shares": {"O": 0.3, "Si": 0.03, "Hf": 0.0, "Y": 0.16, "La": 0.51}, "threshold_shift_V": -0.618, "largest_force_left_eV_per_angstrom": 0.065, "dopants": {"La": {"effective_coordination_number": 5.39, "oxygen_bond_angstrom": 2.47, "share_of_its_oxygens_on_Si": 1.0, "share_of_its_oxygens_on_Hf": 0.08}, "Y": {"effective_coordination_number": 5.1, "oxygen_bond_angstrom": 2.272, "share_of_its_oxygens_on_Si": 0.63, "share_of_its_oxygens_on_Hf": 0.41}}, "Si_O_Si_bridges": 39, "oxygens_on_one_Si": 19, "O_O_bonds": 0}, "structure_from_the_learned_potentials": {"cell_angstrom": [10.5, 10.5, 29.0], "elements": "O Si O Si O O O Si O O Si Si O O Si Si O Si O Si O O O O O O Si O O Si Si O Si O O O O O O O O O Si O Si Si Si Si O O O O O O O O Si Si O O O O Si Si O O Si O O O O Si O O Hf O Hf O O O O O O O Hf Hf O Hf O O O O O O O O O O O Hf O Hf O O O Hf Hf O Hf O Hf O O O O Hf O O O O O Hf Hf Hf O Hf O Hf O O O O O Hf Hf O Hf Hf Hf O Hf O Hf O O O Y O O O O Y O Y Y Y O O Y O La O O La", "tags": "10011010111001110001011000111001110010000001100101111000100010110011111012112111111111122212211122222221211122212221212122211111222121122221112211111111111111111111", "positions_angstrom": [[4.081, 10.135, 11.818], [8.084, 5.656, 6.501], [2.458, 1.23, 7.698], [9.595, 1.513, 13.43], [4.063, 6.152, 9.834], [4.621, 7.228, 5.406], [2.563, 2.956, 9.735], [8.967, 0.831, 7.086], [5.962, 8.145, 12.934], [5.563, 8.299, 10.385], [3.957, 4.694, 13.322], [7.81, 8.662, 6.703], [7.625, 8.585, 8.336], [8.222, 6.717, 14.59], [3.104, 6.425, 11.098], [6.575, 9.154, 9.457], [8.011, 5.58, 8.13], [2.859, 3.557, 5.668], [8.404, 7.239, 6.174], [3.273, 1.821, 16.837], [5.014, 1.647, 7.144], [8.619, 8.508, 12.675], [0.432, 0.641, 13.795], [6.356, 9.006, 6.071], [0.539, 3.223, 7.866], [4.599, 8.04, 7.87], [6.785, 2.451, 10.923], [9.647, 4.345, 10.062], [8.288, 6.484, 10.643], [5.016, 5.669, 5.82], [3.93, 6.607, 8.296], [8.291, 1.971, 10.421], [1.202, 7.389, 9.076], [3.045, 5.125, 12.0], [9.648, 1.973, 6.137], [4.716, 5.544, 7.398], [1.576, 0.511, 10.474], [10.43, 6.488, 8.854], [6.643, 5.344, 5.736], [5.637, 10.237, 8.66], [2.336, 6.854, 8.054], [2.965, 3.714, 7.28], [6.07, 1.26, 8.291], [9.868, 2.773, 12.37], [4.897, 8.697, 11.846], [10.417, 3.417, 6.347], [4.815, 8.59, 6.34], [8.6, 9.764, 11.694], [9.85, 0.458, 8.38], [9.998, 9.808, 10.878], [7.43, 9.929, 10.596], [3.611, 7.674, 11.993], [1.676, 7.075, 10.631], [3.967, 4.629, 5.073], [7.546, 1.38, 7.644], [0.984, 8.976, 8.945], [4.238, 9.864, 15.185], [3.644, 0.997, 6.555], [3.87, 9.921, 6.125], [9.304, 4.615, 6.116], [5.803, 1.885, 12.03], [1.226, 3.705, 5.365], [9.041, 5.786, 9.426], [9.02, 3.293, 11.08], [8.76, 9.914, 6.298], [3.258, 1.998, 5.309], [0.366, 10.349, 9.568], [3.138, 9.088, 14.282], [5.848, 2.281, 9.567], [7.501, 3.871, 11.535], [8.974, 1.958, 14.863], [2.073, 2.758, 8.232], [1.287, 7.708, 20.214], [3.111, 9.122, 22.105], [10.044, 6.339, 19.827], [9.974, 7.758, 18.376], [1.359, 8.008, 22.39], [6.567, 7.823, 18.306], [10.202, 10.393, 18.007], [1.748, 2.385, 16.424], [8.306, 7.764, 20.224], [3.07, 7.986, 18.369], [8.332, 5.208, 20.154], [2.994, 2.846, 18.413], [3.051, 1.302, 19.811], [3.124, 6.412, 19.73], [4.795, 0.021, 19.956], [10.11, 0.095, 23.493], [8.358, 4.193, 23.919], [4.857, 4.192, 23.927], [1.332, 5.251, 19.541], [8.361, 1.387, 23.868], [1.362, 9.447, 23.917], [4.854, 7.777, 20.199], [3.322, 0.471, 17.861], [10.059, 2.598, 18.072], [10.109, 9.123, 22.104], [8.358, 9.445, 23.919], [4.859, 6.636, 23.869], [3.111, 5.342, 23.495], [10.106, 1.346, 21.908], [3.111, 0.092, 23.496], [1.356, 6.637, 23.862], [8.451, 2.528, 20.25], [1.355, 1.388, 23.866], [10.202, 1.218, 19.736], [8.298, 3.828, 18.682], [1.464, 10.464, 19.782], [6.61, 0.093, 23.495], [3.112, 3.873, 22.104], [8.358, 2.757, 22.393], [4.56, 8.826, 16.407], [6.605, 3.874, 22.106], [3.111, 1.346, 21.913], [4.86, 9.444, 23.922], [1.287, 4.178, 17.771], [6.604, 6.596, 21.913], [8.42, 0.05, 19.879], [6.607, 9.124, 22.103], [1.3, 2.434, 20.315], [10.109, 6.595, 21.909], [8.358, 8.008, 22.393], [6.608, 5.342, 23.497], [1.19, 8.902, 18.442], [6.69, 2.559, 18.322], [8.241, 9.099, 18.427], [3.374, 5.344, 17.877], [4.922, 9.109, 18.485], [1.362, 4.195, 23.919], [3.111, 6.596, 21.912], [4.863, 1.387, 23.871], [6.576, 10.321, 18.139], [8.361, 6.634, 23.863], [4.934, 3.839, 18.485], [6.577, 6.423, 19.791], [10.11, 3.871, 22.104], [4.859, 8.006, 22.394], [1.361, 2.757, 22.392], [10.11, 5.343, 23.492], [4.812, 5.254, 20.007], [6.599, 1.128, 19.754], [3.604, 0.878, 15.431], [4.858, 2.756, 22.396], [6.608, 1.348, 21.911], [8.579, 8.894, 16.402], [9.716, 5.177, 17.977], [2.937, 6.877, 16.152], [4.589, 2.832, 16.582], [1.137, 5.478, 16.319], [4.886, 2.552, 20.18], [3.458, 5.499, 14.606], [3.574, 1.853, 11.209], [6.644, 5.044, 18.21], [7.289, 6.265, 12.596], [10.496, 1.129, 16.205], [7.45, 8.842, 14.56], [5.71, 10.35, 14.603], [5.567, 4.89, 13.159], [9.831, 6.882, 16.265], [1.161, 8.272, 16.459], [1.76, 9.472, 12.507], [8.457, 0.525, 12.759], [3.71, 3.031, 13.237], [5.576, 2.226, 14.429]]}, "structure_after_r2SCAN": {"cell_angstrom": [10.5, 10.5, 29.0], "elements": "O Si O Si O O O Si O O Si Si O O Si Si O Si O Si O O O O O O Si O O Si Si O Si O O O O O O O O O Si O Si Si Si Si O O O O O O O O Si Si O O O O Si Si O O Si O O O O Si O O Hf O Hf O O O O O O O Hf Hf O Hf O O O O O O O O O O O Hf O Hf O O O Hf Hf O Hf O Hf O O O O Hf O O O O O Hf Hf Hf O Hf O Hf O O O O O Hf Hf O Hf Hf Hf O Hf O Hf O O O Y O O O O Y O Y Y Y O O Y O La O O La", "tags": "10011010111001110001011000111001110010000001100101111000100010110011111012112111111111122212211122222221211122212221212122211111222121122221112211111111111111111111", "positions_angstrom": [[4.028, 10.103, 11.718], [8.084, 5.656, 6.501], [2.458, 1.23, 7.698], [9.501, 1.587, 13.304], [4.043, 6.122, 9.824], [4.621, 7.228, 5.406], [2.542, 2.96, 9.736], [8.967, 0.831, 7.086], [5.872, 8.09, 12.838], [5.53, 8.26, 10.323], [3.868, 4.654, 13.267], [7.81, 8.662, 6.703], [7.625, 8.585, 8.336], [8.027, 6.681, 14.472], [3.049, 6.389, 11.065], [6.555, 9.138, 9.438], [8.011, 5.58, 8.13], [2.859, 3.557, 5.668], [8.404, 7.239, 6.174], [3.054, 1.893, 16.559], [5.014, 1.647, 7.144], [8.597, 8.593, 12.697], [0.298, 0.68, 13.695], [6.356, 9.006, 6.071], [0.539, 3.223, 7.866], [4.599, 8.04, 7.87], [6.75, 2.464, 10.871], [9.624, 4.368, 9.997], [8.28, 6.52, 10.626], [5.016, 5.669, 5.82], [3.93, 6.607, 8.296], [8.252, 2.004, 10.334], [1.195, 7.39, 9.061], [2.97, 5.078, 11.938], [9.648, 1.973, 6.137], [4.716, 5.544, 7.398], [1.525, 0.524, 10.458], [10.43, 6.488, 8.854], [6.643, 5.344, 5.736], [5.637, 10.237, 8.66], [2.336, 6.854, 8.054], [2.965, 3.714, 7.28], [6.07, 1.26, 8.291], [9.847, 2.832, 12.268], [4.821, 8.668, 11.758], [10.417, 3.417, 6.347], [4.815, 8.59, 6.34], [8.559, 9.796, 11.663], [9.85, 0.458, 8.38], [9.953, 9.791, 10.833], [7.378, 9.925, 10.582], [3.554, 7.643, 11.939], [1.627, 7.052, 10.613], [3.967, 4.629, 5.073], [7.546, 1.38, 7.644], [0.984, 8.976, 8.945], [4.105, 9.918, 14.986], [3.644, 0.997, 6.555], [3.87, 9.921, 6.125], [9.304, 4.615, 6.116], [5.769, 1.885, 11.969], [1.226, 3.705, 5.365], [9.031, 5.818, 9.416], [8.978, 3.322, 10.992], [8.76, 9.914, 6.298], [3.258, 1.998, 5.309], [0.343, 10.345, 9.549], [3.012, 9.059, 14.146], [5.819, 2.313, 9.522], [7.455, 3.889, 11.469], [8.827, 2.078, 14.694], [2.073, 2.758, 8.232], [1.083, 7.78, 19.942], [2.884, 9.208, 21.818], [9.845, 6.4, 19.556], [9.788, 7.822, 18.128], [1.132, 8.094, 22.104], [6.369, 7.888, 18.047], [9.973, 10.449, 17.804], [1.555, 2.488, 16.118], [8.097, 7.841, 19.95], [2.87, 8.055, 18.102], [8.124, 5.285, 19.859], [2.781, 2.919, 18.133], [2.819, 1.385, 19.532], [2.91, 6.484, 19.461], [4.565, 0.117, 19.668], [9.883, 0.18, 23.206], [8.131, 4.278, 23.632], [4.63, 4.278, 23.64], [1.126, 5.329, 19.266], [8.134, 1.472, 23.581], [1.134, 9.532, 23.63], [4.643, 7.851, 19.931], [3.02, 0.538, 17.58], [9.853, 2.655, 17.802], [9.882, 9.208, 21.817], [8.131, 9.53, 23.632], [4.632, 6.721, 23.583], [2.884, 5.428, 23.208], [9.879, 1.431, 21.622], [2.884, 0.177, 23.209], [1.129, 6.722, 23.575], [8.219, 2.62, 19.96], [1.128, 1.474, 23.579], [9.982, 1.303, 19.48], [8.096, 3.901, 18.39], [1.248, 10.544, 19.542], [6.382, 0.178, 23.209], [2.885, 3.958, 21.818], [8.13, 2.842, 22.106], [4.441, 8.887, 16.2], [6.378, 3.959, 21.819], [2.884, 1.431, 21.626], [4.633, 9.529, 23.636], [1.108, 4.277, 17.479], [6.377, 6.682, 21.627], [8.194, 0.141, 19.638], [6.38, 9.21, 21.816], [1.076, 2.527, 20.026], [9.882, 6.68, 21.622], [8.131, 8.093, 22.106], [6.381, 5.427, 23.21], [0.993, 8.986, 18.194], [6.495, 2.624, 18.008], [8.051, 9.171, 18.214], [3.151, 5.409, 17.619], [4.73, 9.169, 18.256], [1.135, 4.28, 23.632], [2.883, 6.681, 21.625], [4.636, 1.472, 23.585], [6.376, 10.39, 17.887], [8.134, 6.719, 23.576], [4.721, 3.922, 18.214], [6.37, 6.485, 19.516], [9.883, 3.956, 21.817], [4.632, 8.091, 22.108], [1.134, 2.842, 22.105], [9.883, 5.428, 23.206], [4.601, 5.334, 19.73], [6.382, 1.218, 19.47], [3.462, 0.919, 15.194], [4.631, 2.841, 22.109], [6.381, 1.433, 21.625], [8.423, 8.958, 16.207], [9.538, 5.236, 17.695], [2.762, 7.007, 15.907], [4.38, 2.894, 16.328], [0.971, 5.6, 16.048], [4.676, 2.641, 19.886], [3.367, 5.536, 14.489], [3.537, 1.838, 11.201], [6.435, 5.113, 17.933], [7.169, 6.203, 12.522], [10.322, 1.175, 16.019], [7.253, 8.816, 14.453], [5.576, 10.374, 14.401], [5.487, 4.812, 13.115], [9.658, 6.939, 16.03], [0.963, 8.402, 16.21], [1.641, 9.47, 12.407], [8.375, 0.629, 12.609], [3.638, 3.004, 13.186], [5.588, 2.26, 14.356]]}, "run_times": ["melt and quench of 2 cells with the learned potential PET-MAD, 64 runs (164 atoms): 2,254 to 5,238 s each on 4 vCPUs (AMD EPYC, Intel Xeon).", "r²SCAN relaxation, 128 runs (164 atoms): 128 to 759 s each on 16 vCPUs (AMD EPYC, Intel Xeon).", "HSE06 single point, 4 runs (164 atoms): 476 to 512 s each on 16 vCPUs (AMD EPYC)."]}